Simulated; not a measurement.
{"formula": "SrAl2O4", "space_group": "Pnma", "property": "relaxed structure and formation energy", "method": {"name": "r²SCAN", "program": "dft", "known_error": "On oxides and halides in our tests, it missed measured formation enthalpies by 0.07 eV per atom and volumes by 1% on average. Its competing phases and elements may have used any of our builds. Put on one zero, their energies agreed within 0.13 meV per atom in nine of ten, but about one magnetic run in fifty ended in another state."}, "notes": ["A learned potential took the relaxation's first steps, and DFT finished it. No distortion of lower symmetry was looked for, except any that an order of spins or orbitals brings, so the crystal may be unstable against one.", "The hull is built from a list of measured and predicted phases of these elements, in the same method. Most of those were relaxed by a learned potential and then loosely by DFT, which in a few left the potential's cell as it was.", "A label such as Al1 counts that element's sites, in the structure's order.", "The formation energy is relative to fcc Sr (ferromagnetic in r²SCAN, unlike the real metal; the moments lower that metal by about 8 meV per Sr atom), fcc Al and O₂ molecules.", "The gap in r²SCAN is typically 20 to 30% too narrow, by our tests."], "values": {"formation_energy_eV_per_atom": -3.161, "energy_above_hull_meV_per_atom": 162, "cohesive_energy_eV_per_atom": 6.07, "band_gap_eV": 5.18, "gap_is_direct": true, "least_direct_gap_eV": 5.18, "density_g_per_cm3": 4.8, "volume_Å3_per_atom": 10.15, "magnetic_order": "none", "dimensions_of_bonding": 3, "is_polar": false, "nearest_neighbours_Å": {"Al–O": 1.9, "Sr–O": 2.43}, "neighbours": {"Sr": "8 O at 2.43 to 2.59 Å [1 more O at 3.23 Å]", "Al1 and Al2": "6 O at 1.90 to 2.08 Å [AlO₆ octahedron, angles 80 to 100°]", "O1 and O3": "3 Al at 1.90 to 1.96 Å and 2 Sr at 2.43 Å", "O2 and O4": "3 Al at 1.94 to 2.08 Å and 2 Sr at 2.53 to 2.59 Å"}, "shortest_distances_of_other_pairs_Å": {"Sr–Sr": 2.91, "Al–Al": 2.91, "Sr–Al": 3.0}, "lowest_mixture_of_other_formulas": [{"formula": "Sr2Al6O11", "space_group": "Pnnm", "share_of_atoms": 0.543, "formation_energy_eV_per_atom": -3.332, "structure_is_from": "the Materials Project"}, {"formula": "Sr3Al4O9", "space_group": "P-1", "share_of_atoms": 0.457, "formation_energy_eV_per_atom": -3.296, "structure_is_by_analogy": true}], "energy_above_that_mixture_meV_per_atom": 155}, "measured": ["Measured on SrAl2O4 (P21): band gap 6.5 eV.", "Measured on SrAl2O4 (P21): formation enthalpy -2338.9 kJ/mol, or -3.463 eV/atom (298 K).", "Measured on SrAl2O4 (P21): formation enthalpy -2338.9 kJ/mol (298 K).", "Measured on SrAl2O4 (α, P21): formation enthalpy -2338.9 kJ/mol (298 K).", "Measured on SrAl2O4 (P21): optical gap 6.5 eV (onset of fundamental absorption in VUV spectra).", "Measured on SrAl2O4 (P21): volume 13.71 Å³/atom (diffraction)."], "structure": {"cell": {"a": 9.231, "b": 2.906, "c": 10.6}, "sites": [["Sr", "4c", 0.243, 0.25, 0.1575], ["Al", "4c", 0.0635, 0.25, 0.3936], ["Al", "4c", 0.0783, 0.25, 0.8989], ["O", "4c", 0.0692, 0.25, 0.5726], ["O", "4c", 0.2989, 0.25, 0.8569], ["O", "4c", 0.3902, 0.25, 0.5147], ["O", "4c", 0.4743, 0.25, 0.2863]], "relaxed_in": "r²SCAN", "before_relaxation": {"source": "a guess, made by putting other elements into a known structure and scaling its cell", "space_group": "Pnma", "cell": {"a": 9.039, "b": 2.909, "c": 10.454}, "sites": [["Sr", "4c", 0.2424, 0.25, 0.1561], ["Al", "4c", 0.0628, 0.25, 0.3901], ["Al", "4c", 0.0817, 0.25, 0.8973], ["O", "4c", 0.0774, 0.25, 0.5706], ["O", "4c", 0.2966, 0.25, 0.8461], ["O", "4c", 0.3846, 0.25, 0.5188], ["O", "4c", 0.4727, 0.25, 0.2851]]}}, "notes_on_the_results": {"notes": ["Through its 8 O, Sr shares faces with 2 Sr and 2 Al, edges with 5 Al, and corners with 2 Sr and 8 Al. Through its 6 O, Al1 shares faces with 2 Sr, edges with 4 Al, and corners with 6 Sr and 4 Al (Al–O–Al 126 to 132°). Through its 6 O, Al2 shares edges with 5 Sr and 4 Al, and corners with 2 Sr and 4 Al (Al–O–Al 126 to 132°).", "The crystal lies 162 meV per atom above another structure of this formula, a measured one (COD 2002284) in space group P2_1. That structure has a formation energy of −3.323 eV per atom and 13.7 Å³ per atom, and is listed with 28 atoms in its primitive cell. On its own mesh of k-points, that structure's gap is 4.9 eV in r²SCAN.", "No moments survive from a start with parallel spins.", "The band gap is direct, at Γ."]}, "run_times": {"relaxation_and_ground_state": ["The learned potential PET-MAD, first guess at the structure, which DFT may not use (28 atoms): 13 s on 4 vCPUs (AMD EPYC).", "r²SCAN single point (28 atoms, 40 k-points, spin-polarised): 27 s on 4 vCPUs (Intel Xeon).", "r²SCAN single point (28 atoms, 132 k-points): 9 s on 16 vCPUs (Intel Xeon).", "r²SCAN relaxation (28 atoms, 40 k-points, 5 steps): 8 s on 16 vCPUs (Intel Xeon).", "r²SCAN single point with band energies (28 atoms, 40 k-points, bands at 74 k-points): 21 s on 16 vCPUs (Intel Xeon).", "r²SCAN single point with band energies (28 atoms, 40 k-points, bands at 4 k-points): 19 s on 4 vCPUs (Intel Xeon).", "Together these used 14 vCPU-minutes."]}}